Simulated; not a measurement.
{"formula": "Mg2MnTcN4", "space_group": "P2", "property": "refractive index and optical absorption", "method": {"name": "r²SCAN by independent particles, moved to HSE06's gap, without excitons, local fields, phonons or spin–orbit coupling", "program": "dft", "known_error": "We have no test on magnets, and in our tests on 54 other crystals with direct gaps over 1.2 eV, it missed the refractive index measured below the gap by 3% on average."}, "notes": ["In a magnet one shift for all transitions is crude, and those within an ion's own shell, which colour many such crystals, are missing.", "The onsets share the error of HSE06's gap. In our tests on 44 magnetic insulators of 3d metals, HSE06 missed the measured gap, mostly an edge of absorption, by 0.7 eV on average, and was usually too wide.", "Coordinates of k are in the reciprocal axes of the conventional cell.", "The remaining notes are on the crystal's structure and ground state.", "r²SCAN can choose the wrong magnetic order, or give one to a crystal that really has none."], "caution": "Some of these results are doubtful; see the notes after them.", "values": {"refractive_index_at_long_wavelengths": 3.6, "electronic_permittivity": 13.2, "refractive_index_at_589_nm": 3.41, "refractive_index_at_589_nm_by_polarisation": {"along a": 3.34, "along b": 3.68, "perpendicular to the ab plane": 3.2}, "birefringence_at_long_wavelengths": 1.124, "birefringence_at_589_nm": 0.476, "abbe_number": null, "onset_of_direct_absorption_at_1_per_μm_eV": 1.47, "onset_above_band_gap_eV": 0.45, "onset_of_direct_absorption_at_10_per_μm_eV": 1.57, "direct_absorption_at_589_nm_per_μm": 47, "efficiency_of_an_ideal_solar_cell_0.5_μm_thick_by_direct_absorption_percent": 19.7}, "structure": {"cell": {"a": 5.188, "b": 5.874, "c": 5.268, "beta": 108.67}, "sites": [["Mg", "1a", 0, 0, 0], ["Mg", "1a", 0, 0.4886, 0], ["Mg", "1c", 0.5, 0.2428, 0], ["Mg", "1c", 0.5, 0.7442, 0], ["Mn", "1b", 0, 0.2438, 0.5], ["Mn", "1b", 0, 0.7361, 0.5], ["Tc", "1d", 0.5, 0.5215, 0.5], ["Tc", "1d", 0.5, 0.9711, 0.5], ["N", "2e", 0.2347, 0.7464, 0.2537], ["N", "2e", 0.2362, 0.4944, 0.7292], ["N", "2e", 0.2362, 0.9897, 0.7251], ["N", "2e", 0.2562, 0.2442, 0.2764]], "relaxed_in": "r²SCAN", "starting_structure": "a calculated one from the Alexandria database"}, "ground_state": {"method": "r²SCAN", "program": "dft", "energy_above_hull_meV_per_atom": 10, "magnetic_order": "ferrimagnetic"}, "notes_on_the_results": {"notes": ["Every transition is moved up by 0.61 eV, which makes the least direct gap 1.47 eV, as in HSE06. The band gap in HSE06 is 1.02 eV, and without phonons nothing is absorbed between the two.", "The transition across r²SCAN's least direct gap, at the zone-boundary point k = (0, 0.5, 0), is weak: its Kane energy 2|p|²/m is 0.76 eV, as a mean over polarisations. That is summed over the 2 transitions within about 0.03 eV of the lowest. The first transition at that point whose mean Kane energy is 1 eV or more lies 1.70 eV higher.", "The polarisations' onsets lie close together: their spread, from where one reaches 1 per μm to where all do, is 0.05 eV.", "Up to 8 eV, the mean ε₂, smoothed by 0.1 eV, has peaks of 17 at 2.0 eV, 10 at 3.4 eV and 9.8 at 5.9 eV.", "Light of 589 nm lies above the direct gap, so the index there is the real part of a complex one, which we haven't tested and which can change fast with the wavelength. The mean index doesn't rise from 656 nm to 486, where it is 4.46 and 2.96, so it has no Abbe number.", "The mean indices, the absorption, its onsets and the efficiency are from n and k averaged over the three principal polarisations, whose permittivities are the eigenvalues of the complex tensor. The electronic permittivity is the mean of those eigenvalues in the static limit, and so needn't be the mean index squared. At 589 nm the three polarisations have indices of 3.20, 3.34 and 3.68, and coefficients 4πk/λ of 15, 76 and 49 per μm. Where the polarisations differ much, a real film or powder can be far from their mean, depending on its grains' size and orientation. Strong transitions at lower photon energies push at least one polarisation's ε₁ near or below zero there. Local fields and those transitions' lifetimes would move and weaken that resonance, so the values at this wavelength are only rough.", "Sunlight (AM1.5G) offers 47.2 mA/cm² above the band gap of 1.02 eV, of which a film 500 nm thick on a mirror, with no reflection at its front, absorbs 29.8 by direct transitions. With only the radiative loss of a perfect absorber with that gap, a film's efficiency would be 19.7%. With so indirect a gap a real film also absorbs with a phonon's help, as silicon does, and could be far more efficient.", "HSE06 can hold up moments and open a false gap in a compound of a 4d or 5d metal that is really a metal, as many ruthenates and molybdates are.", "The remaining notes are on the crystal's structure and ground state.", "The crystal's relaxation began in space group P2/m with 8 atoms in the primitive cell, and didn't keep that symmetry.", "Without a U, the gap in r²SCAN of a compound with moments on an open d shell can be several times too narrow."]}, "run_times": {"this_property": ["HSE06 single point with band energies (16 atoms, 48 k-points, bands at 10 k-points, spin-polarised): 3.6 min on 16 vCPUs (Intel Xeon).", "PBEsol+U single point (16 atoms, 20 k-points, spin-polarised): 17 s on 4 vCPUs (Intel Xeon).", "PBEsol+U single point, 6 runs (16 atoms, 20 k-points, spin-polarised): 8 to 30 s each on 16 vCPUs (Intel Xeon), summing to 2.0 min.", "PBEsol+U search for the lowest filling of the orbitals (16 atoms, 20 k-points, spin-polarised, light settings): 15 s on 4 vCPUs (Intel Xeon).", "HSE06 single point with band energies (16 atoms, 48 k-points, bands at 10 k-points, spin-polarised): 2.9 min on 16 vCPUs (Intel Xeon).", "r²SCAN single point with independent-particle optics, 2 runs (16 atoms, 280 k-points, spin-polarised): 8.9 min (1 k-point for the optics, 40 empty bands) and 29 min (59 empty bands, k·p interpolation between the k-points) on 4 vCPUs (Intel Xeon).", "Together these used 4.8 vCPU-hours."]}}